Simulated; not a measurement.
{"formula": "Ti2SbP", "space_group": "P6_3/mmc", "property": "Mössbauer parameters", "of": {"nucleus": "121Sb"}, "method": {"name": "r²SCAN", "program": "dft", "known_error": "In our tests its isomer shifts missed 16 measured ones by 0.5 mm/s on average, and its quadrupole couplings missed 83 measured ones of various elements, three of them Sb's, by 10% in the median."}, "notes": ["The parameters are for atoms at rest. The coupling is eQVzz, for a tabulated quadrupole moment Q of −543 mb (Stone, IAEA, INDC(NDS)-0833, 2021).", "The isomer shift is against InSb, from the density at the nucleus by a straight line that is fitted to measured shifts. In our tests that line put InSb itself at +0.47 mm/s, and not at zero. How well it ranks similar crystals hasn't been tested.", "Spin–orbit coupling is left out, which can move the gradients at and beside Sb. In our tests it moved some heavy elements' by next to nothing, and Bi's in Bi₂Se₃ by over half."], "values": {"sites": {"Sb": {"isomer_shift_mm_per_s": 0.92, "quadrupole_coupling_mm_per_s": 4.03, "Vzz_1e21_V_per_m2": -9.18, "asymmetry": 0, "Vzz_axis": "along c"}}}, "structure": {"cell": {"a": 3.64, "c": 12.565}, "sites": [["Ti", "4f", "1/3", "2/3", 0.6006], ["Sb", "2c", "1/3", "2/3", 0.25], ["P", "2a", 0, 0, 0]], "relaxed_in": "r²SCAN", "starting_structure": "a calculated one from the Materials Project"}, "ground_state": {"method": "r²SCAN", "program": "dft", "energy_above_hull_meV_per_atom": 0, "magnetic_order": "none"}, "notes_on_the_results": {"notes": ["By Löwdin's projections, Sb's valence shell holds 1.61 s and 3.73 p electrons, of which the p orbital along the axis of Vzz holds 1.31 electrons, and the two across it 1.21 each on average. These counts move charge from anions to cations, so they compare only between sites with like neighbours, and to about 0.03 electron. So small an imbalance says little about the gradient. In a few test crystals an s electron was worth about −19 mm/s of shift, and a p electron +1."]}, "run_times": {"this_property": ["r²SCAN single point with electric field gradients (8 atoms, 3,388 k-points): 12 s on 16 vCPUs (Intel Xeon).", "r²SCAN single point with electric field gradients (8 atoms, 1,500 k-points): 17 s on 4 vCPUs (Intel Xeon).", "r²SCAN single point (8 atoms, 784 k-points): 19 s on 4 vCPUs (Intel Xeon).", "Together these used 5.6 vCPU-minutes."]}}